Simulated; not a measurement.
{"formula": "SiO2", "space_group": "C2/m", "property": "Bader charges", "method": {"name": "r²SCAN, with Bader's analysis of the density", "program": "our DFT code", "known_error": "In our tests on over 100 crystals, our DFT code's and VASP's mean charges of an element differed by 0.01 e in the median, and by about 0.3 e at most, in perchlorates, where our DFT code's match a calculation with all the electrons."}, "notes": ["A Bader charge is not an oxidation state: in a salt it's usually smaller, and in an alloy it also counts how the atoms share the space.", "Our own script averages the atoms' charges, and gives any maximum of the density on a bond between two like atoms of a non-metal or metalloid to those atoms.", "The remaining notes are on the crystal's structure and ground state.", "The gap in r²SCAN is typically 20 to 30% too narrow, by our tests."], "caution": "The crystal's structure or ground state is in some doubt; see the notes after the results.", "structure": {"cell": {"a": 14.087, "b": 13.651, "c": 7.443, "beta": 102.4}, "sites": [["Si", "8j", 0.0998, 0.1134, 0.4487], ["Si", "8j", 0.1112, 0.2239, 0.0824], ["Si", "8j", 0.2288, 0.1124, 0.8429], ["O", "4g", 0, 0.2534, 0], ["O", "4h", 0, 0.1506, 0.5], ["O", "4i", 0.0883, 0, 0.3844], ["O", "4i", 0.2583, 0, 0.8904], ["O", "8j", 0.1236, 0.1793, 0.2859], ["O", "8j", 0.1448, 0.1437, 0.9493], ["O", "8j", 0.1763, 0.3211, 0.0906], ["O", "8j", 0.1886, 0.125, 0.6243]], "relaxed_in": "r²SCAN", "starting_structure": "a calculated one from the Materials Project"}, "values": {"mean_charges_e": {"Si": 3.37, "O": -1.69}, "mean_basin_volumes_Å3": {"Si": 2.7, "O": 18.4}}, "ground_state": {"method": "r²SCAN", "program": "our DFT code", "energy_above_hull_meV_per_atom": 17, "magnetic_order": "none"}, "notes_on_the_results": {"notes": ["The basins leave out 32% of the cell, where the density is under 0.001 electrons per bohr³.", "The remaining notes are on the crystal's structure and ground state.", "The crystal lies 17 meV per atom above another structure of this formula, a measured one (COD 9005017) in space group P3_221."]}, "run_times": {"this_property": ["Our DFT code, r²SCAN single point with Bader charges (36 atoms, 75 k-points): 22 s on 16 vCPUs (AMD EPYC)."]}}